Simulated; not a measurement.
{"formula": "La2Zr2O7", "space_group": "C2/m", "property": "band gap", "method": {"name": "HSE06, without phonons or spin–orbit coupling, but for the values that name the coupling", "program": "dft"}, "notes": ["HSE06's band edges were sought on its k-mesh, at points where the ground state's bands lie at or near their edges, and where its own levels pointed to a narrower gap. So a place that symmetry doesn't fix is usually taken from those bands, and is only rough.", "Coordinates of k are in the reciprocal axes of the conventional cell."], "structure": {"cell": {"a": 7.189, "b": 10.04, "c": 5.651, "beta": 100.51}, "sites": [["La", "4g", 0, 0.3072, 0], ["Zr", "4i", 0.2531, 0, 0.4023], ["O", "2c", 0, 0, 0.5], ["O", "4i", 0.4412, 0, 0.7195], ["O", "8j", 0.2327, 0.1642, 0.2057]], "relaxed_in": "r²SCAN", "starting_structure": "a calculated one from the Alexandria database"}, "values": {"band_gap_eV": 5.64, "gap_type": "indirect", "valence_top_at": "near k = (0.3, 1, −0.28)", "conduction_bottom_at": "Γ", "least_direct_gap_eV": 5.74, "least_direct_gap_at": "Γ", "band_gap_with_spin_orbit_eV": 5.63}, "ground_state": {"method": "r²SCAN", "program": "dft", "energy_above_hull_meV_per_atom": 156, "band_gap_eV": 4.6, "magnetic_order": "none"}, "notes_on_the_results": {"notes": ["The gap with spin–orbit coupling is HSE06's, less the 0.01 eV that the coupling takes from the gap in r²SCAN on this structure.", "The remaining notes are on the crystal's structure and ground state.", "The crystal lies 156 meV per atom above another structure of this formula, a measured one (COD 2002248) in space group Fd-3m."], "on_the_method": {"known_error": "In our tests on crystals other than halides to which it gave 4 to 6 eV, HSE06 missed 14 measured band gaps by 0.4 eV on average, nearly always too narrow, and 28 edges of absorption by as much, either way."}}, "run_times": {"this_property": ["HSE06 single point with band energies (11 atoms, 30 k-points, bands at 6 k-points): 14 s on 16 vCPUs (AMD EPYC).", "r²SCAN+SOC single point with band energies (11 atoms, 48 k-points, with a search for the band edges over many further k-points): 10 s on 16 vCPUs (AMD EPYC).", "Together these used 6.4 vCPU-minutes.", "Of these, the runs added for a study of the band edges with spin–orbit coupling (methods run: r²SCAN+SOC) used 2.7 vCPU-minutes.", "A calculation may also rest on runs that weren't added for it."]}}